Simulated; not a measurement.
{"formula": "Ge4Sb2Te7", "space_group": "R-3m", "property": "quasiparticle band gap", "method": {"name": "G₀W₀ from HSE06, without phonons or spin–orbit coupling, but for the values that name the coupling", "program": "dft", "known_error": "In our tests on six crystals whose gaps in r²SCAN are too narrow to start from, G₀W₀ from HSE06 without spin–orbit coupling was 0.1 to 0.5 eV wider than the measured gap."}, "notes": ["For the gap with spin–orbit coupling, each band edge is moved as the coupling moves it in r²SCAN.", "The DFT code gives the quasiparticle levels, and our own scripts extrapolate them in plane waves and k-points and interpolate them onto a denser mesh of k-points.", "The remaining notes are on the crystal's structure and ground state.", "The ground state's two gaps alone don't show whether spin–orbit coupling has inverted the bands."], "values": {"band_gap_eV": 0.59, "gap_type": "direct", "valence_top_at": "Γ", "conduction_bottom_at": "Γ", "least_direct_gap_eV": 0.59, "numerical_error_eV": 0.06, "quasiparticle_weight_at_valence_top": 0.77, "quasiparticle_weight_at_conduction_bottom": 0.77, "gap_between_the_same_states_in_HSE06_eV": 0.54, "gap_between_the_same_states_with_bare_exchange_eV": 3.5, "band_gap_with_spin_orbit_eV": 0.39, "least_direct_gap_with_spin_orbit_eV": 0.39}, "structure": {"cell": {"a": 4.23, "c": 72.338}, "sites": [["Ge", "6c", 0, 0, 0.0708], ["Ge", "6c", 0, 0, 0.3098], ["Sb", "6c", 0, 0, 0.4553], ["Te", "3a", 0, 0, 0], ["Te", "6c", 0, 0, 0.1456], ["Te", "6c", 0, 0, 0.2394], ["Te", "6c", 0, 0, 0.3804]], "relaxed_in": "r²SCAN+rVV10", "starting_structure": "a calculated one, made by putting other elements into a structure from the Materials Project or the Crystallography Open Database and relaxing it with the learned potential PET-OMat"}, "ground_state": {"method": "r²SCAN+rVV10", "program": "dft", "energy_above_hull_meV_per_atom": 27, "band_gap_eV": 0.27, "band_gap_with_spin_orbit_eV": 0.07, "magnetic_order": "none"}, "notes_on_the_results": {"notes": ["On 25 k-points, with the screening and the empty bands cut off at 100 eV, G₀W₀'s gap is an unconverged 0.45 eV. Extrapolating the mesh, from 16 and 25 points, changes that by +0.02 eV. Extrapolating the basis, by runs with harder PAW files and cutoffs of up to 260 eV on a coarser mesh, and by a remainder that is fitted to higher cutoffs in small cells, changes it by +0.13 eV. The numerical error is about ±0.06 eV, mostly from the basis.", "With the coupling, r²SCAN's least direct gap is 0.07 eV. Its bands are taken not to be inverted, since the states on the gap's two sides don't exchange their weights on the elements."]}, "run_times": {"this_property": ["G₀W₀@HSE06 quasiparticle energies with their ground state, 4 runs (13 atoms): from 39 s (25 k-points, 947 bands, 100 eV screening cutoff) to 49 s (4 k-points, 1,018 bands, 105 eV screening cutoff) on 16 vCPUs, summing to 2.9 min.", "G₀W₀@HSE06 quasiparticle energies with their ground state (13 atoms, 4 k-points, 947 bands, 100 eV screening cutoff): 57 s on 4 vCPUs (AMD EPYC).", "G₀W₀@HSE06 quasiparticle energies with their ground state (13 atoms, 4 k-points, 3,662 bands, 260 eV screening cutoff): 4.2 min on 60 vCPUs (Intel Xeon).", "r²SCAN+rVV10 single point with band energies (13 atoms, 64 k-points, bands at 6 k-points): 7 s on 4 vCPUs (AMD EPYC 9R45).", "r²SCAN single point, 2 runs (13 atoms): 7 s (49 k-points) and 11 s (121 k-points) on 4 vCPUs (AMD EPYC).", "r²SCAN single point with band energies (13 atoms, 64 k-points, bands at 58 k-points): 9 s on 16 vCPUs (AMD EPYC).", "r²SCAN single point with band energies, 2 runs (13 atoms, 64 k-points): 22 s (bands at 3 k-points) and 49 s (bands at 37 k-points) on 4 vCPUs (Intel Xeon).", "r²SCAN+SOC single point with band energies (13 atoms, 49 k-points, with a search for the band edges over many further k-points): 3 s on one H100 GPU.", "r²SCAN+SOC single point with band energies (13 atoms, 49 k-points, bands at 9 k-points): 31 s on 16 vCPUs (Intel Xeon).", "r²SCAN single point with band energies (13 atoms, 49 k-points, bands at 9 k-points): 10 s on 4 vCPUs (AMD EPYC).", "Together these used 5.3 vCPU-hours and 3 s of an H100."]}}